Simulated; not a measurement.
{"formula": "Li2ZnGe", "space_group": "F-43m", "property": "relaxed structure and ground state", "method": {"name": "r²SCAN+D4", "program": "dft", "in_general": "The crystal is relaxed with density functional theory in a plane-wave PAW code, using r²SCAN+D4, with spin. That is r²SCAN, a meta-GGA functional, with the D4 correction for dispersion forces. DFT starts from a learned potential's guess (PET-MAD or PET-OMat) where that lies near the starting structure, and from the starting structure too where the guess goes far. A few collinear magnetic orders are tried wherever a moment survives, and the relaxation keeps the starting symmetry unless such an order lowers it. All this is at 0 K, for perfectly ordered crystals, without zero-point energy, spin–orbit coupling or a Hubbard U. D4 adds an attraction between pairs of atoms, whose strength goes by their elements, their numbers of neighbours and their estimated charges, and a term for triples. For many elements the pairs' strength can change abruptly with the number of neighbours, which put steps of up to 40 meV per atom in the energies of their measured crystals as we scaled the cells. Such steps turned up with Be, Na, Mg, K, Ca, Cr, Mn, Fe, Co, Ni, Rb, Sr, Tc, Ru, Pd, In, Sn, Cs, Ba, Eu, Re, Os, Tl and Pb, though seldom with some of them. Smaller ones, of up to about 7 meV per atom, also turned up with some of the other elements, most often Mo and W."}, "structure": {"cell": {"a": 6.075}, "sites": [["Li", "4a", 0, 0, 0], ["Li", "4c", 0.25, 0.25, 0.25], ["Zn", "4b", 0.5, 0.5, 0.5], ["Ge", "4d", 0.75, 0.75, 0.75]], "relaxed_in": "r²SCAN+D4", "starting_structure": "a measured one from the Crystallography Open Database", "before_relaxation": {"space_group": "F-43m", "cell": {"a": 6.114}, "sites": [["Li", "4a", 0, 0, 0], ["Li", "4c", 0.25, 0.25, 0.25], ["Zn", "4b", 0.5, 0.5, 0.5], ["Ge", "4d", 0.75, 0.75, 0.75]]}}, "values": {"volume_Å3_per_atom": 14.01, "density_g_per_cm3": 4.5, "formation_energy_eV_per_atom": -0.359, "band_gap_eV": 0.3, "least_direct_gap_eV": 1.05, "magnetic_order": "none"}, "measured": ["Measured at an unlisted temperature: a = 6.114 Å (Solid State Sciences 8, 208, 2006; COD 1528672). The relaxed volume is 1.9% smaller."], "notes_on_the_results": {"notes": ["Relaxed Li₂ZnGe: space group F-43m, 4 atoms in the primitive cell, 14.01 Å³ per atom, 4.50 g/cm³", "Neighbours: Li1 has 4 Li at 2.63 Å, 4 Ge at 2.63 Å and 6 Zn at 3.04 Å. Li2 has 4 Zn at 2.63 Å, 4 Li at 2.63 Å and 6 Ge at 3.04 Å. Zn has 10 Li (4 at 2.63 and 6 at 3.04 Å) and 4 Ge at 2.63 Å. Ge has 10 Li (4 at 2.63 and 6 at 3.04 Å) and 4 Zn at 2.63 Å.", "Formation energy: −0.359 eV per atom, from bcc Li (space group Im-3m), hcp Zn (space group P6_3/mmc) and Ge (space group Fd-3m).", "Magnetism: no moments survive from a start with parallel spins.", "Band gap (r²SCAN+D4): 0.30 eV, indirect, from Γ to X. The least direct gap is 1.05 eV, at Γ."]}, "run_times": {"this_calculation": ["r²SCAN+D4 single point, 5 runs (4 atoms): from 3 s (6×6×6 k-mesh, spin-polarised) to 3 s (6×6×6 k-mesh, light settings) on 4 vCPUs (AMD EPYC), summing to 15 s.", "r²SCAN+D4 relaxation (4 atoms, 7×7×7 k-mesh, 4 steps): 3 s on 4 vCPUs (AMD EPYC).", "r²SCAN+D4 single point with band energies, 2 runs (4 atoms, 7×7×7 k-mesh): 3 s (bands at 84 k-points) and 3 s (bands at 12 k-points) on 4 vCPUs (AMD EPYC).", "Together these used 96 vCPU-seconds."]}}